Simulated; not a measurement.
{"formula": "Li2AlO(BO3)", "space_group": "P2_1/c", "property": "large polarons", "method": {"name": "r²SCAN, by Fröhlich's model and Feynman's solution of it, from the band masses, the Born charges and the vibrations at Γ", "program": "dft", "known_error": "In our tests on six simple semiconductors and halides, the electrons' coupling lay within 20% of the value that follows from measurements in five (listed by Devreese, arXiv:cond-mat/0004497) and was half of it in CuCl (whose measured phonon we took from memory), and holes, edges of d or f bands and compounds of Pb, Bi or Po weren't tested."}, "notes": ["Masses are in electron masses, at the polar phonons' energy from each band edge, and α is the Fröhlich coupling. The model leaves out short-range forces, which can trap a carrier whatever its α.", "Here k is in the reciprocal vectors of the cell that is given.", "The remaining notes are on the crystal's structure and ground state.", "The gap in r²SCAN is typically 20 to 30% too narrow, by our tests."], "structure": {"cell": {"a": 6.282, "b": 5.049, "c": 10.27, "beta": 95.79}, "sites": [["Li", "4e", 0.1061, 0.1368, 0.2882], ["Li", "4e", 0.2257, 0.1714, 0.5721], ["Al", "4e", 0.4988, 0.6489, 0.658], ["B", "4e", 0.2013, 0.6773, 0.4409], ["O", "4e", 0.0505, 0.7022, 0.8598], ["O", "4e", 0.2642, 0.087, 0.9206], ["O", "4e", 0.3026, 0.6942, 0.0495], ["O", "4e", 0.3992, 0.1441, 0.2157]], "relaxed_in": "r²SCAN", "starting_structure": "a measured one from the Crystallography Open Database"}, "values": {"electron_frohlich_coupling": 2.18, "electron_polaron_binding_meV": 196, "electron_polaron_mass_m_e": 0.88, "hole_frohlich_coupling": null, "hole_polaron_binding_meV": null, "hole_polaron_mass_m_e": null, "mean_longitudinal_polar_phonon_meV": 87}, "ground_state": {"method": "r²SCAN", "program": "dft", "energy_above_hull_meV_per_atom": 13, "magnetic_order": "none"}, "notes_on_the_results": {"notes": ["ε∞ is 2.48 and ε₀ is 5.54, and 1/ε∞ − 1/ε₀, as a mean over directions, is 0.223. The longitudinal polar modes that screen most lie between 42 and 175 meV. One mean stands for them only roughly.", "Electrons, at Γ: the conductivity mass is 0.57, and α uses ⟨√m⟩² = 0.57. Summed over the polar modes, α is 2.18, and with a mean phonon of 87 meV the length √(ħ/2mω) is 8.7 Å. The polaron is bound by 196 meV, and its mass is 0.88.", "Holes, at the zone-boundary point k = (0.5, 0.5, 0): the conductivity mass is 7.2, and α uses ⟨√m⟩² = 10, over 2 bands. Summed over the polar modes, α is 9.19, and with a mean phonon of 87 meV the length √(ħ/2mω) is 2.1 Å. The polaron is bound by 1030 meV, and its mass is 2000. With the band's anisotropy, the coupling is taken to add to the polaron's mass as α = 12.00 would in a round band. The bands' mixing, which is left out, would make the polaron heavier. By direction and band, the masses run from about 2.4 to 68 or more, so one mass stands for them only roughly. The polaron's binding and mass are unsure, since so strongly coupled a carrier may well trap itself and hop, which a large polaron's model doesn't describe. None of these numbers for the holes counts as a value, since in r²SCAN another valley at the zone-boundary point k = (0.5, 0.5, −0.5), or a flat stretch of the band, lies within 0.05 eV of their edge, and the model leaves that out."]}, "run_times": {"this_property": ["r²SCAN DFPT Γ-point phonons, permittivity and Born charges with their ground state (32 atoms, 32 k-points, further k-points of its own for the field's response): 45 s on 16 vCPUs (AMD EPYC).", "r²SCAN single point with band energies, 4 runs (32 atoms, 32 k-points): from 6 s (bands at 16 k-points) to 12 s (bands at 105 k-points) on 16 vCPUs (AMD EPYC), summing to 35 s.", "r²SCAN single point with band energies (32 atoms, 32 k-points, bands at 6 k-points): 16 s on 4 vCPUs (Intel Xeon).", "Together these used 22 vCPU-minutes."]}}